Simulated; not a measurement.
{"formula": "Co2(OH)3Br", "space_group": "C2/m", "property": "refractive index and optical absorption", "method": {"name": "r²SCAN+U by independent particles, moved to HSE06's gap, without excitons, local fields, phonons or spin–orbit coupling", "program": "dft", "known_error": "We have no test on magnets, and in our tests on 54 other crystals with direct gaps over 1.2 eV, it missed the refractive index measured below the gap by 3% on average."}, "notes": ["In a magnet one shift for all transitions is crude, and those within an ion's own shell, which colour many such crystals, are missing.", "The onsets share the error of HSE06's gap. In our tests on 44 magnetic insulators of 3d metals, HSE06 missed the measured gap, mostly an edge of absorption, by 0.7 eV on average, and was usually too wide.", "The remaining notes are on the crystal's structure and ground state.", "In our tests on oxides, the gap in r²SCAN with a U missed measured ones by 0.5 eV on average, and was about as often too wide as too narrow.", "r²SCAN+U can choose the wrong magnetic order, or give one to a crystal that really has none.", "With a U, an order of the d orbitals can distort a crystal far more than it really does."], "caution": "The crystal's structure or ground state is in some doubt; see the notes after the results.", "structure": {"cell": {"a": 10.522, "b": 7.024, "c": 6.313, "beta": 117.56}, "sites": [["Co", "2a", 0, 0, 0], ["Co", "2c", 0, 0, 0.5], ["Co", "4e", 0.25, 0.25, 0], ["O", "4i", 0.2303, 0, 0.1526], ["O", "8j", 0.037, 0.1907, 0.7726], ["H", "4i", 0.2727, 0, 0.3249], ["H", "8j", 0.0279, 0.2978, 0.2709], ["Br", "4i", 0.2898, 0, 0.7078]], "relaxed_in": "r²SCAN+U (U = 2.3 eV on Co)", "starting_structure": "a calculated one from the Materials Cloud three-dimensional crystals database, as copied in the data set Massive Atomic Diversity"}, "values": {"refractive_index_at_long_wavelengths": 1.78, "electronic_permittivity": 3.18, "refractive_index_at_589_nm": 1.81, "refractive_index_at_589_nm_by_polarisation": {"at 49° from c": 1.8, "along b": 1.8, "at 21° from a": 1.83}, "birefringence_at_long_wavelengths": 0.029, "birefringence_at_589_nm": 0.032, "abbe_number": 41, "onset_of_direct_absorption_at_1_per_μm_eV": 4.7, "onset_above_band_gap_eV": 0.4, "onset_of_direct_absorption_at_10_per_μm_eV": 6.06, "direct_absorption_at_589_nm_per_μm": 0, "efficiency_of_an_ideal_solar_cell_0.5_μm_thick_by_direct_absorption_percent": 0.0}, "ground_state": {"method": "r²SCAN+U", "program": "dft", "energy_above_hull_meV_per_atom": 0, "magnetic_order": "ferrimagnetic", "kind_of_order_is_decided_in_this_method": false}, "notes_on_the_results": {"notes": ["Every transition is moved up by 1.23 eV, which makes the least direct gap 4.30 eV, as in HSE06. That is also its band gap.", "The transition across r²SCAN+U's least direct gap, at Γ, is forbidden or nearly so: its Kane energy 2|p|²/m is under 0.01 eV. The first transition at that point whose mean Kane energy is 1 eV or more lies 2.06 eV higher.", "Direct absorption that is under 1 per μm, but can still matter in a thick piece, begins at the least direct gap of 4.30 eV.", "Some polarisation reaches 1 per μm at 4.45 eV, and each has done so by 4.77 eV. But they don't all reach it at once until 4.94 eV.", "Up to 11 eV, the mean ε₂, smoothed, has peaks of 0.29 at 5.0 eV, 3.0 at 7.2 eV and 3.6 at 9.4 eV.", "The remaining notes are on the crystal's structure and ground state.", "The crystal's structure is within 0.1 Å of space group R-3m.", "The crystal's relaxation began in space group R-3m with 18 atoms in the primitive cell, and didn't keep that symmetry.", "The magnetic order is undecided, since the lowest states are too close to rank with confidence.", "The gap depends on the order: in r²SCAN+U and on the same k-points, another state, with opposed spins and no net moment, has a gap that is 0.24 eV wider."]}, "run_times": {"this_property": ["HSE06 single point with band energies (18 atoms, 3×3×3 k-mesh, bands at 5 k-points, spin-polarised): 48 s on 16 vCPUs (AMD EPYC).", "r²SCAN+U single point with independent-particle optics, 2 runs (18 atoms, 192 k-points, spin-polarised): 52 s (1 k-point for the optics, 47 empty bands) and 9.1 min (68 empty bands) on 16 vCPUs (AMD EPYC).", "Together these used 2.9 vCPU-hours."]}}